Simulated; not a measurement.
{"formula": "Cs2UO4", "space_group": "I4/mmm", "property": "relaxed structure and formation energy", "method": {"name": "r²SCAN", "program": "dft", "known_error": "On compounds of Pa to Cm in our tests, with or without rVV10, it missed over 50 measured formation enthalpies by 0.07 to 0.08 eV per atom and 147 volumes by 2.2% on average."}, "notes": ["A learned potential took the relaxation's first steps, and DFT finished it. No distortion of lower symmetry was looked for, except any that an order of spins or orbitals brings, so the crystal may be unstable against one.", "The values with spin–orbit coupling rest on a further run, with no atom moved. All the others leave it out. With Pa to Cm we haven't tested the coupling's effect on the formation energy against measurement, and it can differ much between functionals and between programs.", "The hull is built from a list of measured and predicted phases of these elements, in the same method. Most of those were relaxed by a learned potential and then loosely by DFT, which in a few left the potential's cell as it was.", "In our tests the cohesive energies of Th to Cm missed by up to 1 eV per atom.", "A label such as O1 counts that element's sites, in the structure's order.", "The formation energy is relative to bcc Cs, α-U and O₂ molecules.", "Uranium has no stable isotope, so this crystal is radioactive.", "Where empty 5f levels set the gap, that in r²SCAN can be far narrower than a hybrid functional's, and we haven't tested it against measurement.", "With spin–orbit coupling a gap in r²SCAN is usually too narrow, so it needn't be nearer the real one than the gap without."], "values": {"formation_energy_eV_per_atom": -2.839, "energy_above_hull_meV_per_atom": 0, "cohesive_energy_eV_per_atom": 5.44, "band_gap_eV": 2.06, "gap_is_direct": false, "least_direct_gap_eV": 2.08, "density_g_per_cm3": 6.49, "volume_Å3_per_atom": 20.74, "magnetic_order": "none", "formation_energy_with_spin_orbit_eV_per_atom": -2.869, "band_gap_with_spin_orbit_eV": 1.54, "least_direct_gap_with_spin_orbit_eV": 1.74, "dimensions_of_bonding": 3, "is_polar": false, "nearest_neighbours_Å": {"U–O": 1.92, "Cs–O": 3.14}, "neighbours": {"Cs": "9 O (4 at 3.14, 4 at 3.21 and 1 at 3.23 Å)", "U": "6 O (2 at 1.92 and 4 at 2.20 Å, the nearest two 180° apart) [UO₆ octahedron, uneven bonds]", "O1": "2 U at 2.20 Å (180° apart) and 4 Cs at 3.21 Å", "O2": "1 U at 1.92 Å and 5 Cs (4 at 3.14 and 1 at 3.23 Å)"}, "shortest_distances_of_other_pairs_Å": {"Cs–U": 3.89}, "lowest_mixture_of_other_formulas": [{"formula": "Cs2U2O7", "space_group": "Imma", "share_of_atoms": 0.524, "formation_energy_eV_per_atom": -3.038, "structure_is_by_analogy": true}, {"formula": "Cs4UO5", "space_group": "I4/m", "share_of_atoms": 0.476, "formation_energy_eV_per_atom": -2.414, "structure_is_from": "our own calculations"}], "energy_above_that_mixture_meV_per_atom": -98}, "measured": ["Measured: density 6.6 g/cm³ (tetragonal, 298 K).", "Measured: density 6.59 g/cm³ (ceramic, 298 K, theoretical density from X-ray lattice parameters, spark plasma sintered sample, powder XRD).", "Measured: formation enthalpy -458.9 kcal/mol.", "Measured: formation enthalpy -2.8546 eV/atom (single crystal, 298.15 K, weighted average of three determinations, solution calorimetry).", "Measured: formation enthalpy -461 kcal/mol (298 K)."], "structure": {"cell": {"a": 4.404, "c": 14.974}, "sites": [["Cs", "4e", 0, 0, 0.3445], ["U", "2a", 0, 0, 0], ["O", "4c", 0, 0.5, 0], ["O", "4e", 0, 0, 0.1284]], "relaxed_in": "r²SCAN", "before_relaxation": {"source": "a calculated one from the Materials Project", "space_group": "I4/mmm", "cell": {"a": 4.393, "c": 14.948}, "sites": [["Cs", "4e", 0, 0, 0.3432], ["U", "2a", 0, 0, 0], ["O", "4c", 0, 0.5, 0], ["O", "4e", 0, 0, 0.1292]]}}, "notes_on_the_results": {"notes": ["Through its 6 O, U shares corners with 4 U (U–O–U 180°). That count leaves out Cs.", "Learned potentials relaxed some other structures of this formula and put them higher, and DFT didn't calculate them. The nearest is in space group Pbam, and is estimated to lie about 60 meV per atom higher.", "The relaxed crystal is itself among the listed phases, one from the Materials Project, and the Materials Project or the COD lists a sample in its space group.", "No moments survive from a start with parallel spins.", "The band gap is indirect, from the zone-boundary point k = (0, 0, 1) to a point near k = (0.33, 0.33, 1). The least direct gap lies at the zone-boundary point k = (0, 0, 1). Here k is in the reciprocal axes of the conventional cell."]}, "run_times": {"relaxation_and_ground_state": ["r²SCAN single point, 3 runs (7 atoms): from 6 s (75 k-points) to 11 s (288 k-points) on 4 vCPUs (AMD EPYC), summing to 28 s.", "r²SCAN relaxation (7 atoms, 64 k-points, 7 steps): 21 s on 4 vCPUs (AMD EPYC).", "r²SCAN single point with band energies, 2 runs (7 atoms, 75 k-points): 5 s (bands at 10 k-points) and 9 s (bands at 55 k-points) on 4 vCPUs (AMD EPYC).", "r²SCAN+SOC single point with band energies (7 atoms, 75 k-points, bands at 12 k-points): 29 s on 4 vCPUs (AMD EPYC).", "r²SCAN+SOC single point with band energies (7 atoms, 75 k-points, with a search for the band edges over many further k-points): 29 s on 16 vCPUs (AMD EPYC).", "Together these used 14 vCPU-minutes."]}}